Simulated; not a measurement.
{"film": "amorphous In–Ga–Zn oxide (In:Ga:Zn = 4:1:1)", "defect": "an oxygen vacancy", "method": "Plane-wave PAW DFT in VASP 6.6.1, with the potentials In_d, Ga_d_GW, Zn, O and H, at 450 eV, in a periodic amorphous cell of about 72 metal atoms, made self-consistent at the one k-point (¼, ¼, ¼). Each run begins with a rough one in PBEsol, which in a charged cell gives a BRMIX warning, as it starts from neutral atoms. Every run is a single point at a structure that r²SCAN relaxed in our DFT code, in a cell that a learned potential had quenched. A defect's structure is a minimum from a search about one site. It needn't be the lowest there, nor its charge the stable one. The cell has one defect for about 100 O, and a uniform background cancels any charge. Its O are matched to the perfect film's by the least movement, which also names any vacant site, and a distance from the defect is from the nearest of that site and its H. r²SCAN and LAK are meta-GGAs, and HSE06 is a screened hybrid. A quadrupole coupling, as NMR sees it, is C_Q = eQV_zz/h, where V_zz is the largest principal value in size of the electric field gradient at the nucleus, with the atoms at rest and no spin. η is that tensor's asymmetry, from 0 to 1, and near 1 the sign of C_Q means little. Q is 2.85783 for ²H, −25.58 for ¹⁷O, 772 for ¹¹⁵In, 107 for ⁷¹Ga and 122 for ⁶⁷Zn, in mb (Pyykkö, Mol. Phys. 116, 1328, 2018), the last good to 8%. The cores are frozen, so their polarisation is left out. The atoms described are any H, any hydroxyl's O, the nearest metal to any H on metal and, where electrons are trapped, the nearby metal or pair of metals whose spheres gain most s electrons in r²SCAN. Beside an H, those must also match the metals that hold the electrons in our DFT code. If that leaves no O or no metal, the most changed one is added, which is that within 4 Å whose 1s level the defect moves most, up or down. In, Ga and Zn count as bonded to O within 2.65, 2.35 and 2.5 Å, and to H within 2.45, 2.2 and 2.25, and H to O within 1.3.", "film's_making": "The film is modelled by 7 cubic, periodic and stoichiometric cells of 174 atoms, with no surface and no hydrogen of their own. A learned potential cooled each from a melt, at 10 K/ps from 1,900 to 700 K, at no pressure. 1 more of this film's cells was dropped for beginning to crystallise. r²SCAN relaxed the cells to zero pressure, though a cube keeps a shear stress of about 1 GPa, and aged them: it put a vacancy (neutral, and +2) or a proton at each O, or a hydride beside each metal atom, relaxed, undid that and relaxed again, and kept any form that was over 0.04 eV lower with no O–O or metal–metal bond. A wider search can still find lower ones. A sputtered or ALD film isn't made so, and its structure may differ.", "known_errors": "Against PySCF's r²SCAN with all electrons in 11 small molecules, the gradients at In, Ga and Zn were on average 10 to 12% too small with the usual potentials, and 2 to 4% with semicore ones, which free the next s and p shells. With either they were about 4% too small at O, and 3% too large at H. In four cells of amorphous InGaZnO₄, semicore potentials raised In's by 10%, Ga's by 9% and Zn's by 4%. No value here is corrected for that. In five defects' cells with the usual potentials, a cutoff of 600 eV or four k-points moved an element's in r²SCAN by under 1% on average. No larger cell was tried, and no second code has repeated a film.", "lab_check": "Against seven measured couplings of Zn, Ga and O in crystalline oxides and hydroxides, r²SCAN's median miss was 20%, which misses our bar of 15%, LAK's 20% and HSE06's 18%. r²SCAN's were 20 to 26% too small at three Ga, 43% at the one Zn, and up to 17% too large at three O. With semicore potentials, which we tried afterwards, its median miss was 18%. We found none at In or H, or in a film.", "series": "Quadrupole couplings: oxygen vacancies in amorphous In–Ga–Zn oxide (In:Ga:Zn = 4:1:1)", "cell": {"name": "cell 2, site 130", "atoms_with_no_defect": "In48 Ga12 Zn12 O102", "side_Å": 13.23, "film's_density_g/cm³": 6.37}, "charge": "0", "metals_about_the_vacant_site_in_the_perfect_film": "In3Zn", "atoms_within_4_Å_of_the_defect_or_described_below,_by_their_numbers_in_this_cell,_xyz_in_Å": "the vacant site: 0.00 0.00 0.00; In 16: -1.19 -1.52 -0.24; In 37: 1.32 0.38 -1.41; In 28: -1.60 1.48 0.99; O 142: 2.51 -0.01 0.49; Zn 64: 1.48 -1.35 1.79; O 95: -2.76 -0.09 0.19; O 139: -0.47 -2.01 1.86; O 108: -1.70 -0.98 -2.26; O 168: 0.85 -0.02 3.05; O 112: -1.81 2.26 -1.41; O 132: -0.30 2.87 1.69; O 128: 2.28 2.37 -0.62; O 147: -0.23 -3.24 -0.96; O 72: 1.98 -1.67 -2.28; O 155: 0.54 1.34 -3.24; O 131: 2.42 -2.59 0.48; Ga 54: 1.58 -3.05 -1.05; O 97: -2.22 0.44 2.79; Ga 51: 3.25 1.62 0.86; In 26: -3.07 0.58 -2.22; In 9: 0.78 3.79 0.15; In 0: -0.86 -0.88 3.76", "about_this_form": ["In r²SCAN this form's highest filled level lies over the conduction edge or within 0.3 eV of it, so in a larger cell the band may take its electrons."], "nuclei": [{"nucleus": "¹⁷O of atom 168", "is": "the most changed O within 4 Å", "neighbours_(and_how_many_O_each_metal_has)": "Zn at 1.94 Å (5 O), In at 2.04 Å (6 O), In at 2.05 Å (5 O)", "from_the_defect_Å": 3.16, "in_the_perfect_film": "Zn at 1.92 Å (5 O), In at 2.00 Å (5 O), In at 2.06 Å (6 O)", "moved_from_there_Å": 0.27, "in_the_perfect_film_in_r²SCAN": {"C_Q_MHz": 4.59, "η": 0.03}, "C_Q_MHz": {"r²SCAN": 4.74, "LAK": 4.39, "HSE06": 4.99}, "η": {"r²SCAN": 0.07, "LAK": 0.11, "HSE06": 0.02}}, {"nucleus": "¹¹⁵In of atom 37", "is": "a metal with a share of the trapped electrons", "neighbours": "O at 2.21, 2.28, 2.32, 2.33 and 2.36 Å; nearest metal Ga at 3.23 Å", "from_the_defect_Å": 1.97, "in_the_perfect_film": "O at 2.14, 2.14, 2.17, 2.26, 2.27 and 2.28 Å; nearest metal Zn at 3.25 Å", "moved_from_there_Å": 0.18, "s_electrons_gained_in_r²SCAN": 0.12, "in_the_perfect_film_in_r²SCAN": {"C_Q_MHz": -157, "η": 0.62}, "C_Q_MHz": {"r²SCAN": -105, "LAK": 112, "HSE06": 116}, "η": {"r²SCAN": 0.98, "LAK": 0.8, "HSE06": 0.89}}], "other_atoms_within_4_Å": {"columns": "the atom (and its neighbours), its distance from the defect in Å, C_Q in MHz in the perfect film in r²SCAN, the same here in r²SCAN, LAK and HSE06, and η here in r²SCAN", "rows": ["In 16 (5 O, was 6 O) 1.94 -122 -153 -146 -156 0.68", "In 28 (5 O, was 6 O) 2.39 213 -356 -351 -380 0.16", "O 142 (InGaZn2) 2.56 -2.48 -3.08 -2.99 -3.20 0.46", "Zn 64 (5 O) 2.69 -19.0 -24.6 -25.1 -25.3 0.79", "O 95 (In4) 2.76 -2.54 -2.63 -2.49 -2.63 0.43", "O 139 (In3Zn) 2.78 -3.45 -3.69 -3.43 -3.81 0.26", "O 108 (In3) 2.99 3.97 4.20 3.86 4.43 0.28", "O 112 (In3Ga) 3.23 -1.97 -2.05 -2.00 -2.13 0.61", "O 132 (In2Zn, was In3Zn) 3.34 3.18 5.85 5.45 6.04 0.16", "O 128 (In3Ga) 3.35 -3.58 -3.22 -3.10 -3.34 0.70", "O 147 (InGa2) 3.39 4.29 4.53 4.16 4.69 0.64", "O 72 (In2GaZn) 3.45 1.00 1.24 1.18 1.34 0.03", "O 155 (In3) 3.55 4.91 4.94 4.52 5.14 0.93", "O 131 (InGaZn2) 3.58 3.13 -3.06 -2.89 -3.22 0.53", "Ga 54 (4 O) 3.59 -12.9 -13.1 -13.1 -13.5 0.38", "O 97 (In4) 3.60 0.93 0.89 0.78 0.99 0.65", "Ga 51 (4 O, was 5 O) 3.73 -25.0 -21.3 -21.5 -22.4 0.50", "In 26 (6 O) 3.83 183 182 181 192 0.45", "In 9 (5 O) 3.87 109 -128 -127 -134 0.55", "In 0 (6 O) 3.96 -170 -201 -200 -214 0.17"]}, "run_times": ["r²SCAN ground state, with core levels and field gradients, in VASP, 2 runs (173 to 174 atoms): 924 to 943 s each on 16 vCPUs (AMD EPYC).", "LAK ground state, with core levels and field gradients, in VASP (173 atoms): 892 s on 16 vCPUs (AMD EPYC).", "HSE06 ground state, with core levels and field gradients, in VASP (173 atoms): 3,120 s on 16 vCPUs (AMD EPYC)."]}